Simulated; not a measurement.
{"formula": "Ge3TeSe2", "space_group": "P3m1", "property": "spontaneous polarisation and its reversal", "method": {"name": "r²SCAN+rVV10, by the Berry phase along a path from a relaxed non-polar structure, at 0 K", "program": "The DFT code, with our own scripts for that structure, the path, the branch and the barrier", "known_error": "In our tests on 22 ferroelectric phases, the polarisation at 0 K was typically 28% from the one measured at finite temperature and usually too high, by half or more in all five with barriers under 5 meV per atom. At worst it was 6.6 times the measured one in SrBi₂Ta₂O₉ and 3.5 times in Sn₂P₂S₆, or 1.9 and 2.3 times other published values, which we took up only after seeing those misses. No measurement tests the barrier or the field."}, "notes": ["The polarisation is the change from the reference, a non-polar structure halfway to the reversed crystal, on the one branch that the Berry phase follows over 5 points of a path from there to the crystal, which are interpolated and not relaxed. It is the charge that this route carries, and one that moves other atoms, or turns whole molecules, can give another size or the opposite sign.", "The reference was relaxed with its symmetry held, and is given with its own axes, origin and order of sites.", "The shifts of the crystal's sites run from the reference to the crystal, and are measured from the mean of the Se atoms.", "The reference is the top of the path. Another route could be easier.", "The ideal field comes from the path's steepest slope of the energy against the polarisation, with the whole crystal turning over at once. Real crystals switch at far lower fields, by moving the walls between domains, if they don't break down first.", "The search went on to far references, which take a large shear, or a shift of over 1.2 Å for some atom or 0.56 Å as a root mean square.", "Of four far references that were found, DFT was given only the one that a learned potential, PET-OMat, chose after relaxing each itself. No value here is the potential's.", "Spin–orbit coupling, which the path leaves out, may narrow the gap along it, and if it closes the gap the polarisation doesn't hold.", "The remaining notes are on the crystal's structure and ground state.", "Without spin–orbit coupling, a narrow gap in r²SCAN+rVV10 of a compound of Sb, Te, Hg or Tl can be too wide as well as too narrow.", "With spin–orbit coupling a gap in r²SCAN+rVV10 is usually too narrow, so it needn't be nearer the real one than the gap without."], "structure": {"cell": {"a": 4.007, "c": 10.456}, "sites": [["Ge", "1a", 0, 0, 0], ["Ge", "1b", "1/3", "2/3", 0.323], ["Ge", "1c", "2/3", "1/3", 0.6801], ["Te", "1a", 0, 0, 0.4702], ["Se", "1b", "1/3", "2/3", 0.8038], ["Se", "1c", "2/3", "1/3", 0.1246]], "relaxed_in": "r²SCAN+rVV10", "starting_structure": "a calculated one from the Open Quantum Materials Database"}, "values": {"spontaneous_polarisation_μC_per_cm2": 73.4, "switching_barrier_upper_bound_meV_per_atom": 21.4, "polar_well_depth_upper_bound_meV_per_atom": 21.4, "ideal_switching_field_upper_bound_MV_per_cm": 3.2, "its_components_along_the_axes_μC_per_cm2": {"c": 73.4}, "quanta_between_branches_μC_per_cm2": {"c": 115}, "shifts_along_the_polarisation_Å": {"Ge1": 0.37, "Ge2": 0.41, "Ge3": 0.37, "Te": 0.06, "Se1": -0.01, "Se2": 0.01}, "reference_band_gap_eV": 0.18, "reference_energy_above_the_crystal_meV_per_atom": 21.4, "reference_structure": {"space_group": "P-3m1", "cell": {"a": 4.039, "c": 9.844}, "sites": [["Ge", "1a", 0, 0, 0], ["Ge", "2d", "1/3", "2/3", 0.3193], ["Te", "1b", 0, 0, 0.5], ["Se", "2d", "1/3", "2/3", 0.8403]]}}, "ground_state": {"method": "r²SCAN+rVV10", "program": "dft", "energy_above_hull_meV_per_atom": 55, "magnetic_order": "none"}, "notes_on_the_results": {"notes": ["The path has a gap at every point that was calculated.", "A far one, in space group C222, lies 282 meV per atom above the crystal. It gives no polarisation, since it has no gap, or one under 0.15 eV, in r²SCAN+rVV10 (whose gaps are usually too narrow)."]}, "run_times": {"this_property": ["r²SCAN+rVV10 relaxation, 3 runs (6 atoms): from 6 s (144 k-points, 2 steps) to 25 s (147 k-points, 12 steps) on 4 vCPUs (AMD EPYC), summing to 40 s.", "r²SCAN+rVV10 relaxation (6 atoms, 288 k-points, 5 steps): 10 s on 16 vCPUs (AMD EPYC).", "r²SCAN+rVV10 single point, 2 runs (6 atoms): 6 s (243 k-points) and 22 s (648 k-points) on 4 vCPUs (Intel Xeon).", "r²SCAN+rVV10 single point with band energies, 3 runs (6 atoms, 243 k-points): from 7 s (bands at 21 k-points) to 14 s (bands at 112 k-points) on 4 vCPUs (AMD EPYC), summing to 30 s.", "r²SCAN+rVV10 single point with Berry-phase polarisation, 5 runs (6 atoms, 605 k-points): 46 to 61 s each on 4 vCPUs (AMD EPYC), summing to 4.3 min.", "The learned potential PET-OMat, screening of polarisation-switching paths (6 atoms, 4 paths): 15 s on 4 vCPUs (AMD EPYC).", "Together these used 28 vCPU-minutes."]}}